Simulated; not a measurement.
{"formula": "Ca3MnN4", "space_group": "Pmn2_1", "property": "relaxed structure and formation energy", "method": {"name": "r²SCAN", "program": "dft", "known_error": "On magnetic metals in our tests, it missed measured formation enthalpies by 0.08 eV per atom and volumes by 2% on average. Its competing phases and elements may have used any of our builds. Put on one zero, their energies agreed within 0.13 meV per atom in nine of ten, but about one magnetic run in fifty ended in another state."}, "notes": ["A learned potential took the relaxation's first steps, and DFT finished it. No distortion of lower symmetry was looked for, except any that an order of spins or orbitals brings, so the crystal may be unstable against one.", "The hull is built from a list of measured and predicted phases of these elements, in the same method. Most of those were relaxed by a learned potential and then loosely by DFT, which in a few left the potential's cell as it was.", "In our tests the cohesive energies of 22 transition metals missed by 0.4 eV per atom on average, and a compound carries its elements' errors in proportion.", "The states at the Fermi level are averaged over about 0.1 eV.", "A label such as Ca1 counts that element's sites, in the structure's order.", "The formation energy is relative to fcc Ca, antiferromagnetic δ-Mn (lower in r²SCAN than its usual form) and N₂ molecules.", "Our list of phases has no other structure of this formula, so none was compared.", "r²SCAN can give a metal moments that are too large, or that the real one lacks, and can choose the wrong order."], "caution": "Some of these results are doubtful; see the notes after them.", "values": {"formation_energy_eV_per_atom": -0.855, "energy_above_hull_meV_per_atom": 111, "cohesive_energy_eV_per_atom": 4.43, "band_gap_eV": 0.0, "states_at_fermi_level_per_eV_per_atom": 0.33, "unenhanced_sommerfeld_coefficient_mJ_per_K2_per_mol_of_atoms": 0.77, "density_g_per_cm3": 3.11, "volume_Å3_per_atom": 15.43, "magnetic_order": "ferromagnetic", "kind_of_order_is_decided_in_this_method": false, "net_moment_μB_per_formula_unit": 1.0, "dimensions_of_bonding": 3, "is_polar": true, "nearest_neighbours_Å": {"Mn–N": 1.7, "Ca–N": 2.2}, "neighbours": {"Ca1": "5 N (1 at 2.21 and 4 at 2.48 to 2.68 Å) [distorted CaN₅ trigonal bipyramid]", "Ca2": "5 N (4 at 2.20 to 2.45 and 1 at 2.77 Å) [distorted CaN₅ trigonal bipyramid]", "Mn": "4 N (1 at 1.70, 2 at 1.75 and 1 at 1.77 Å) [MnN₄ tetrahedron, angles 103 to 117°]", "N1": "1 Mn at 1.77 Å and 4 Ca (2 at 2.37, 1 at 2.51 and 1 at 2.68 Å)", "N2": "1 Mn at 1.70 Å and 3 Ca (2 at 2.20 and 1 at 2.21 Å)", "N3": "1 Mn at 1.75 Å and 4 Ca at 2.39 to 2.77 Å"}, "shortest_distances_of_other_pairs_Å": {"Ca–Mn": 3.1, "Ca–Ca": 3.36}, "lowest_mixture_of_other_formulas": [{"formula": "Ca2MnN3", "space_group": "P-1", "share_of_atoms": 0.562, "formation_energy_eV_per_atom": -0.981, "structure_is_by_analogy": true}, {"formula": "Ca5MnN5", "space_group": "Pbcm", "share_of_atoms": 0.344, "formation_energy_eV_per_atom": -1.027, "structure_is_by_analogy": true}, {"formula": "CaN2", "space_group": "I4/mmm", "share_of_atoms": 0.094, "formation_energy_eV_per_atom": -0.648, "structure_is_from": "the Materials Project"}], "energy_above_that_mixture_meV_per_atom": 111}, "structure": {"cell": {"a": 7.446, "b": 6.451, "c": 5.141}, "sites": [["Ca", "2a", 0, 0.1396, 0], ["Ca", "4b", 0.2415, 0.3263, 0.5009], ["Mn", "2a", 0, 0.8183, 0.4473], ["N", "2a", 0, 0.0863, 0.5173], ["N", "2a", 0, 0.8093, 0.1164], ["N", "4b", 0.2006, 0.6931, 0.5319]], "relaxed_in": "r²SCAN", "before_relaxation": {"source": "a guess, made by putting other elements into a known structure and scaling its cell", "space_group": "Pmn2_1", "cell": {"a": 7.574, "b": 6.569, "c": 5.099}, "sites": [["Ca", "2a", 0, 0.1486, 0], ["Ca", "4b", 0.243, 0.3291, 0.5005], ["Mn", "2a", 0, 0.8238, 0.4518], ["N", "2a", 0, 0.1047, 0.5212], ["N", "2a", 0, 0.8173, 0.0911], ["N", "4b", 0.2113, 0.6892, 0.5277]]}}, "notes_on_the_results": {"notes": ["In a separate calculation of its elastic constants at 0 K, a strain lowered the structure's energy, so it came out mechanically unstable. These values are for it undistorted.", "Through its 5 N, each Ca shares edges with 4 Ca and 1 Mn, and corners with 6 Ca (Ca–N–Ca 98 to 165°) and 3 Mn. Through its 4 N, Mn shares edges with 3 Ca, and corners with 9 Ca.", "The magnetic order is undecided, since the lowest states are too close to rank with confidence.", "Without a U, r²SCAN may turn an insulating nitride with moments into a metal: in our tests HSE06 opened a gap of over 0.3 eV in 12 of 40 such metals."]}, "run_times": {"relaxation_and_ground_state": ["The learned potential PET-OMat, first guess at the structure, which DFT may not use (16 atoms): 13 s on 4 vCPUs (AMD EPYC).", "r²SCAN single point, 3 runs (16 atoms): from 19 s (120 k-points, light settings) to 39 s (120 k-points, spin-polarised, light settings) on 4 vCPUs (AMD EPYC), summing to 82 s.", "r²SCAN single point, 23 runs (spin-polarised): from 11 s (16 atoms, 144 k-points, light settings) to 75 s (32 atoms, 180 k-points) on 16 vCPUs (AMD EPYC), summing to 9.2 min.", "r²SCAN relaxation, 2 runs (spin-polarised, 5 steps): 27 s (16 atoms, 160 k-points) and 31 s (32 atoms, 36 k-points) on 16 vCPUs (AMD EPYC).", "r²SCAN single point with band energies, 2 runs (16 atoms, 360 k-points, spin-polarised): 37 s (bands at 25 k-points) and 44 s (bands at 176 k-points) on 16 vCPUs (AMD EPYC).", "Together these used 3.2 vCPU-hours."]}}